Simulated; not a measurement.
{"formula": "Se", "space_group": "C222_1", "property": "second-order optical susceptibility", "method": {"name": "r²SCAN perturbation theory to third order, for the electrons at low frequency with the ions held, on the structure from r²SCAN+rVV10", "program": "The DFT code, with our own scripts for the figures over directions", "known_error": "In our tests on CdTe, ZnGeP₂, GaAs and ZnO, whose gaps in r²SCAN are under 1.5 eV, the largest entries were 1.2, 1.2, 1.35 and 3.2 times those measured with infrared light (ZnO's by Zu et al., arXiv:2304.14532), and a smaller entry was far rougher."}, "notes": ["The response has local fields but no excitons, and keeps r²SCAN's own gap, which is about 1.5 eV on its k-mesh, though a mesh can miss the band edges.", "d is half of χ⁽²⁾, in Voigt's notation with x, y and z along a, b and c. Symmetry, and Kleinman's at low frequency, gives the entries that aren't listed, and all change sign in the inverted crystal.", "A powder's d is Kurtz and Perry's root mean square over orientations, which ignores phase matching. The largest d is a size, without its sign.", "The remaining notes are on the crystal's structure and ground state.", "The gap in r²SCAN+rVV10 is typically 20 to 30% too narrow, by our tests."], "caution": "The crystal's structure or ground state is in some doubt; see the notes after the results.", "structure": {"cell": {"a": 5.477, "b": 8.502, "c": 5.02}, "sites": [["Se", "8c", 0.1933, 0.1049, 0.1689]], "relaxed_in": "r²SCAN+rVV10", "starting_structure": "a calculated one from the Alexandria database"}, "values": {"powder_d_pm_per_V": 33.7, "largest_d_with_pump_and_harmonic_polarised_alike_pm_per_V": 46.0, "light_polarised_for_that_d": "at θ = 55° from z and φ = 45° from x", "d_pm_per_V": {"d14": 39.9}, "refractive_indices_for_light_polarised": {"along a": 2.758, "along b": 2.535, "along c": 3.108}, "miller_ratio_pm_per_V": 0.103}, "measured": ["Measured on Se (P3121): refractive index 2.79 (single crystal, at 1060 nm, in the basal plane, 293 K).", "Measured on Se (trigonal, class 32, P3121): refractive index 3.573 (single crystal, at 1150 nm, along c).", "Measured on Se (trigonal, P3121): refractive index 2.78 (in the basal plane, 300 K, from 9 to 23 um).", "Measured on Se (hexagonal, P3121): refractive index 3.7 (at 4000 nm, along c).", "Measured on Se (trigonal, P3121): refractive index 2.737 (single crystal, at 1150 nm, in the basal plane, 296 K)."], "ground_state": {"method": "r²SCAN+rVV10", "program": "dft", "energy_above_hull_meV_per_atom": 39, "magnetic_order": "none"}, "notes_on_the_results": {"notes": ["Miller's ratio is the powder's d over the cube of the mean linear susceptibility. The run bounds its own numerical error at 0.05 pm/V in an entry of d.", "The remaining notes are on the crystal's structure and ground state.", "The crystal's relaxation began in space group P2_1 with 4 atoms in the primitive cell, and ended within 0.03 Å of the higher symmetry of space group C222_1.", "Another structure of this formula, a measured one (COD 9008579) in space group P3_221, lies 39 meV per atom below the crystal."]}, "run_times": {"this_property": ["r²SCAN DFPT Raman tensors and χ⁽²⁾ with their ground state (4 atoms, 5×5×5 k-mesh, 10×10×10 k-mesh for the density and further k-points of its own for the field's response): 70 s on 16 vCPUs (AMD EPYC)."]}}